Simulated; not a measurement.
{"film": "amorphous Hf₂Si₂O₅N₂", "guest": "Sc", "method": "Plane-wave PAW DFT in our DFT code, at Γ, in fixed periodic cells with one added atom of the guest. Many starts were proposed by a learned potential, and r²SCAN found every structure here, with a cutoff of 330 eV, coarse grids and a held total spin. Energies are single points at those structures, with a free spin and the program's search for lower electronic states, in r²SCAN, r²SCAN+rVV10 and PBEsol at 570 eV, and in HSE06 and DD-PBE0 at 510 eV. (The cutoffs are smooth, and the program's warnings quote their upper ends, 10% higher.) Another method may prefer another site, spin or path than r²SCAN's. DD-PBE0 is PBE0 with 1/ε∞ of exact exchange, here 0.27. A full shell with a wide gap was tested for a magnetic state only in r²SCAN. There is no spin–orbit coupling, and no thermal or zero-point term. A cell's highest filled and lowest empty Kohn–Sham levels are given where they lie at the guest, shifted for its images, which can put them outside the gap.", "cells": "The film is modelled by 6 periodic cells, with no surface, which were chosen from 12 for a low energy, a wide gap and few dangling bonds. First the learned potential PET-MAD-S 1.6 quenched them from the melt at a median rate of about 70 K/ps, with springs to keep hot anions from pairing. r²SCAN, in an earlier build of our DFT code, then aged each by keeping whichever of over 100 local disturbances lowered it, and r²SCAN+rVV10 relaxed it to zero stress. This record uses 2 of them.", "check_against_measurements": "We found no measured energy of solution or charge level to check these against. Ten ions' bonds in silica, two silicate glasses and As₂Se₃ were a mean of 3.7% from those in X-ray absorption, and mostly too long, which missed our mark of 3%. The measured ions have compensating charges nearby, which these lack, and six are in a glass of another composition.", "known_errors": "Cells scatter by a median 0.14 eV, and in 10 trials another seed's first search moved the stablest energy by a mean of 0.15 eV (each about 6% of a typical one), and at worst by 0.65 eV. In cells four times as large, 9 energies at charge +1 moved by a mean of 0.02 eV (about 1%), 16 at +2 by 0.10 eV (2%), and 10 at higher charges by 0.25 eV (5%), and at worst by 0.53 eV. About a tenth of charged sites have a potential that is centred away from the guest, and can be further off. VASP's r²SCAN, at the same structures, differed from 21 energies of solution by a mean of 0.04 eV (1.5%). A search twice as hard found a site over 0.1 eV lower for 16 of 81 charges, and ended that much higher for 3. Real films have rarer and deeper sites, and other defects, than a few small cells do, and their density may differ.", "film_alone": {"atoms_in_a_cell": {"Hf": 20, "N": 20, "O": 50, "Si": 20}, "density_g_per_cm3": 6.31, "r²SCAN_permittivity_at_Γ_as_a_median_of_three_cells": {"static": 11.9, "optical": 3.76}, "gap_at_Γ_eV": {"r²SCAN": 3.48, "r²SCAN+rVV10": 3.44, "PBEsol": 3.03, "HSE06": 4.38, "DD-PBE0": 5.3}}, "definitions": "An energy of solution is that of moving one atom from its own crystal (hcp Sc, relaxed in each semilocal method on a dense mesh), or from the vacuum, to the lowest site found in a cell. Any electrons go to or from the middle of that method's gap. A real contact sets another Fermi level, and each eV higher adds the charge × 1 eV, so a negative energy needn't mean that the metal dissolves. A charge is the whole cell's, and needn't be the guest's oxidation state. Its images are corrected by Kumagai and Oba's scheme. Charges from 0 to +3 were tried. A learned potential relaxed over 100 starts in a cell, in its voids and its bonds, and at each charge r²SCAN relaxed the lowest few and some others. The guest replaces no atom, so a slow reaction with the film could end lower. A charge has values only if r²SCAN leaves no loose electron, hole or spin in the film in at least half of the cells, though the film's own bonds may take up or give a pair of electrons. A level under 0 or over the gap lies in a band. Two of the film's atoms count as bonded up to 0.33 Å over their covalent radii's sum, unless both are Si, Ge, B or P and they share two or more N, O or C neighbours. A bond is listed as broken or made only if their distance also changes by over 0.5 Å, and a metal's contacts with metals, Si or Ge aren't listed.", "stablest_charge_at_mid-gap": {"r²SCAN": "+3", "r²SCAN+rVV10": "+3", "PBEsol": "+3", "HSE06": "+3", "DD-PBE0": "+3"}, "its_mean_energy_of_solution_eV": {"from_its_crystal": {"r²SCAN": -3.22, "r²SCAN+rVV10": -3.47, "PBEsol": -3.18}, "from_the_free_atom": {"r²SCAN": -7.23, "r²SCAN+rVV10": -7.67, "PBEsol": -7.71, "HSE06": -7.18, "DD-PBE0": -7.28}}, "references'_moments_μB": {"the_free_atom": 1.0, "an_atom_of_its_crystal": {"r²SCAN": 0.7, "r²SCAN+rVV10": 0.7, "PBEsol": 0.0}}, "mean_charge_levels_over_the_valence_edge_eV": {"r²SCAN": {"+3/+1": 2.11}, "r²SCAN+rVV10": {"+3/+1": 2.11}, "PBEsol": {"+3/+1": 1.84}, "HSE06": {"+3/+1": 2.71}, "DD-PBE0": {"+3/+1": 3.2}}, "methods_agree_on": {"the_stablest_charge": true, "the_sign_from_its_crystal": true, "the_sign_from_the_free_atom": true}, "by_charge": {"+1": {"mean_from_its_crystal_eV": {"r²SCAN": -2.47, "r²SCAN+rVV10": -2.7, "PBEsol": -2.52}, "mean_from_the_free_atom_eV": {"r²SCAN": -6.48, "r²SCAN+rVV10": -6.89, "PBEsol": -7.05, "HSE06": -6.13, "DD-PBE0": -6.17}, "r²SCAN_lowest_sites": {"cell 1": {"from_its_crystal_eV": -2.29, "charge_correction_in_that_eV": 0.17, "film's_bonds_changed": {"broken": {"Hf–N": 1, "Hf–O": 1, "Si–N": 1, "Si–O": 2}, "made": {"Hf–O": 1, "Si–N": 1, "Si–O": 1}}, "neighbours_Å": "O 1.96, N 2.10, N 2.14, O 2.21, O 2.22, N 2.80", "guest's_Bader_charge_e": 2.08, "cell's_moment_μB": 0, "atoms_within_3.6_Å_of_the_guest_xyz": "O 1.01 1.67 0.08; N -0.87 -0.48 -1.84; N -0.07 -1.91 0.96; O -1.51 0.18 1.60; O 2.12 -0.55 -0.38; N 1.51 0.12 2.35; Si 0.90 -1.55 2.33; Hf 3.05 1.06 0.62; Si -0.20 -0.23 -3.35; Hf -2.56 -1.49 -1.61; Hf -2.06 -1.74 2.19; O -0.11 2.36 2.67; Hf 0.55 3.43 0.85"}, "cell 2": {"from_its_crystal_eV": -2.65, "charge_correction_in_that_eV": 0.2, "film's_bonds_changed": {"broken": {"Hf–O": 3, "Si–N": 1, "Si–O": 1}, "made": {"Hf–O": 2, "Si–O": 1}}, "neighbours_Å": "O 1.95, N 1.98, O 2.11, O 2.22, O 2.28, O 2.61", "guest's_Bader_charge_e": 2.05, "cell's_moment_μB": 0, "atoms_within_3.6_Å_of_the_guest_xyz": "O -1.74 0.88 0.02; N -0.09 0.67 -1.86; O 0.73 1.66 1.08; O 1.39 -1.72 0.19; O -1.02 -2.00 0.36; O 0.31 -1.01 2.39; Si 0.38 -2.42 1.31; Hf -1.89 1.51 -2.06; Si 1.01 0.41 -3.06; Hf 2.06 0.99 2.45; Hf -2.05 2.56 0.99; O 2.50 0.60 -2.31; O 3.12 -0.39 1.48; Si -1.51 -2.99 -0.93"}}}, "+3": {"mean_from_its_crystal_eV": {"r²SCAN": -3.22, "r²SCAN+rVV10": -3.47, "PBEsol": -3.18}, "mean_from_the_free_atom_eV": {"r²SCAN": -7.23, "r²SCAN+rVV10": -7.67, "PBEsol": -7.71, "HSE06": -7.18, "DD-PBE0": -7.28}, "r²SCAN_lowest_sites": {"cell 1": {"from_its_crystal_eV": -3.09, "charge_correction_in_that_eV": 1.11, "film's_bonds_changed": {"broken": {"Hf–N": 1, "Si–N": 1}, "made": {"Si–N": 1}}, "neighbours_Å": "O 2.10, O 2.12, N 2.13, O 2.16, O 2.38, N 2.47, O 2.91", "guest's_Bader_charge_e": 2.09, "cell's_moment_μB": 0, "atoms_within_3.6_Å_of_the_guest_xyz": "O 2.02 0.06 0.56; O 0.39 2.06 0.31; N 0.50 -1.39 -1.53; O -0.10 -0.85 1.98; O -2.00 -1.24 -0.40; N -1.79 1.25 -1.15; O -1.45 1.33 2.14; Si 2.38 -1.47 1.14; Si -2.97 0.08 -0.75; Hf -0.94 -2.75 -1.33; Hf -1.59 2.77 0.49; Hf 2.11 2.14 1.27; N 1.43 -2.84 1.12; Si 1.35 -1.34 -2.97"}, "cell 2": {"from_its_crystal_eV": -3.35, "charge_correction_in_that_eV": 1.15, "film's_bonds_changed": {"broken": {"Hf–O": 2, "Si–O": 1}, "made": {"Si–O": 1}}, "neighbours_Å": "O 2.00, O 2.09, O 2.12, O 2.14, O 2.19, N 2.32, O 2.69", "guest's_Bader_charge_e": 2.09, "cell's_moment_μB": 0, "atoms_within_3.6_Å_of_the_guest_xyz": "O -0.95 -1.76 0.00; O -0.31 -0.12 2.06; O -0.13 0.96 -1.89; O 1.72 -0.94 0.85; O -1.94 1.01 0.22; N 1.20 1.91 0.52; O 0.90 -1.33 -2.15; Si 1.14 0.25 -2.64; Hf 0.98 1.30 2.52; Hf 0.60 -1.99 2.41; Si 2.63 1.75 -0.47; Hf -1.79 2.23 -1.44; Hf 0.24 -3.09 -1.08; N 2.58 0.82 -1.94; Si -3.10 0.81 1.36"}}}}, "charges_with_no_value": {"0": "In r²SCAN an electron lies in the film, away from the guest, in most or all of the cells.", "+2": "In r²SCAN an electron lies in the film, away from the guest, in most or all of the cells."}, "run_times": ["the guest's starting places, by geometry alone, 2 runs: 10 to 12 s each on 4 vCPUs (AMD EPYC 9755).", "relaxations with a learned potential, and not DFT, 16 runs (111 atoms): 5 to 33 s each on one shared H100.", "relaxations at each charge, in r²SCAN at the searches' cutoff, in our DFT code, 2 runs (111 atoms): 118 to 164 s each on one H100.", "single points in r²SCAN, then r²SCAN+rVV10, then PBEsol, with the search for lower states, in our DFT code, 6 runs (110 to 111 atoms): 100 to 533 s each on 8 vCPUs (AMD EPYC, AMD EPYC 9755).", "single points in HSE06, then DD-PBE0, with the search for lower states, in our DFT code, 2 runs (110 atoms): 17 to 23 s each on one H200.", "single points in HSE06, then DD-PBE0, with the search for lower states, in our DFT code, 4 runs (111 atoms): 19 to 45 s each on one H100.", "relaxations of the film with the guest taken out, in r²SCAN at the searches' cutoff, in our DFT code, 2 runs (110 atoms): 382 to 517 s each on 4 vCPUs (AMD EPYC 9755).", "single points in r²SCAN, with the search for lower states, in our DFT code, 2 runs (110 atoms): 265 to 272 s each on 8 vCPUs (AMD EPYC 9755).", "relaxations at each charge, in r²SCAN at the searches' cutoff, in our DFT code (111 atoms): 315 s on 4 vCPUs (AMD EPYC 9755).", "the free atom in r²SCAN, in our DFT code (1 atoms): 70 s on 8 vCPUs (AMD EPYC).", "the free atom in r²SCAN+rVV10, in our DFT code (1 atoms): 98 s on 8 vCPUs (AMD EPYC).", "the free atom in PBEsol, in our DFT code (1 atoms): 54 s on 8 vCPUs (AMD EPYC).", "the free atom in HSE06, in our DFT code (1 atoms): 101 s on 8 vCPUs (AMD EPYC).", "the free atom in DD-PBE0, in our DFT code (1 atoms): 435 s on 8 vCPUs (Intel Xeon).", "the guest's own crystal, relaxed in r²SCAN, in our DFT code (2 atoms): 36 s on 8 vCPUs (AMD EPYC).", "the guest's own crystal, relaxed in r²SCAN+rVV10, in our DFT code (2 atoms): 35 s on 8 vCPUs (AMD EPYC).", "the guest's own crystal, relaxed in PBEsol, in our DFT code (2 atoms): 18 s on 8 vCPUs (AMD EPYC)."]}